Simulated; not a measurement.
{"formula": "CaV2O4", "space_group": "P1", "property": "Bader charges", "method": {"name": "r²SCAN+U (U = 1 eV on V), with Bader's analysis of the density", "program": "our DFT code", "known_error": "In our tests on over 100 crystals, our DFT code's and VASP's mean charges of an element differed by 0.01 e in the median, and by about 0.3 e at most, in perchlorates, where our DFT code's match a calculation with all the electrons."}, "notes": ["Sites are numbered by element in the order of the structure's list, and are given only where an element's atoms differ by 0.05 e or more.", "A Bader charge is not an oxidation state: in a salt it's usually smaller, and in an alloy it also counts how the atoms share the space.", "Our own script averages the atoms' charges, and gives any maximum of the density on a bond between two like atoms of a non-metal or metalloid to those atoms.", "The remaining notes are on the crystal's structure and ground state.", "In our tests on oxides, the gap in r²SCAN with a U missed measured ones by 0.5 eV on average, and was about as often too wide as too narrow.", "r²SCAN+U can choose the wrong magnetic order, or give one to a crystal that really has none.", "With a U, an order of the d orbitals can distort a crystal far more than it really does."], "caution": "The crystal's structure or ground state is in some doubt; see the notes after the results.", "structure": {"cell": {"a": 6.142, "b": 6.159, "c": 15.244, "alpha": 88.45, "beta": 88.16, "gamma": 61.77}, "sites": [["Ca", "1a", 0, 0, 0], ["Ca", "1a", 0.0008, 0.0048, 0.2439], ["Ca", "1a", 0.3387, 0.3363, 0.3339], ["Ca", "1a", 0.341, 0.3384, 0.956], ["Ca", "1a", 0.3427, 0.344, 0.5823], ["Ca", "1a", 0.6776, 0.6794, 0.6668], ["V", "1a", 0.0036, 0.4997, 0.1257], ["V", "1a", 0.0116, 0.0104, 0.6178], ["V", "1a", 0.1727, 0.1753, 0.7859], ["V", "1a", 0.1744, 0.6892, 0.7877], ["V", "1a", 0.341, 0.8409, 0.4552], ["V", "1a", 0.4949, 0.0066, 0.1254], ["V", "1a", 0.4982, 0.504, 0.1257], ["V", "1a", 0.6701, 0.6694, 0.2908], ["V", "1a", 0.6745, 0.6794, 0.9106], ["V", "1a", 0.6848, 0.1762, 0.7855], ["V", "1a", 0.8388, 0.3422, 0.4556], ["V", "1a", 0.8404, 0.8399, 0.4554], ["O", "1a", 0.0112, 0.5116, 0.8584], ["O", "1a", 0.0208, 0.9982, 0.3894], ["O", "1a", 0.1415, 0.1671, 0.5291], ["O", "1a", 0.1503, 0.7266, 0.5371], ["O", "1a", 0.1791, 0.1853, 0.0625], ["O", "1a", 0.1908, 0.6357, 0.059], ["O", "1a", 0.2932, 0.8879, 0.7104], ["O", "1a", 0.3251, 0.3317, 0.1941], ["O", "1a", 0.3542, 0.3402, 0.7274], ["O", "1a", 0.3857, 0.802, 0.2009], ["O", "1a", 0.4993, 0.5259, 0.8556], ["O", "1a", 0.5156, 0.0104, 0.8612], ["O", "1a", 0.534, 0.95, 0.3745], ["O", "1a", 0.5396, 0.5174, 0.3832], ["O", "1a", 0.6345, 0.1942, 0.0594], ["O", "1a", 0.6585, 0.6841, 0.5226], ["O", "1a", 0.6728, 0.6763, 0.0358], ["O", "1a", 0.7187, 0.142, 0.5301], ["O", "1a", 0.7958, 0.3933, 0.2037], ["O", "1a", 0.8032, 0.8121, 0.1971], ["O", "1a", 0.8689, 0.2911, 0.7043], ["O", "1a", 0.8842, 0.8599, 0.7108], ["O", "1a", 0.9591, 0.5399, 0.3822], ["O", "1a", 0.996, 0.0243, 0.8537]], "relaxed_in": "r²SCAN+U (U = 1 eV on V)", "starting_structure": "a calculated one from the Materials Project"}, "values": {"mean_charges_e": {"Ca": 1.56, "V": 1.92, "O": -1.35}, "charges_of_unlike_sites_e": {"V1": 1.92, "V2": 1.93, "V3": 1.92, "V4": 1.92, "V5": 1.93, "V6": 1.93, "V7": 1.93, "V8": 1.93, "V9": 1.87, "V10": 1.92, "V11": 1.93, "V12": 1.93}, "mean_basin_volumes_Å3": {"Ca": 12.6, "V": 8.5, "O": 13.8}}, "ground_state": {"method": "r²SCAN+U", "program": "our DFT code", "energy_above_hull_meV_per_atom": 85, "magnetic_order": "ferrimagnetic", "kind_of_order_is_decided_in_this_method": false}, "notes_on_the_results": {"notes": ["The remaining notes are on the crystal's structure and ground state.", "The crystal's relaxation began in space group Cm with 42 atoms in the primitive cell, and didn't keep that symmetry.", "The crystal lies 85 meV per atom above another structure of this formula, one from the Materials Project in space group P2_1/c.", "The magnetic order is undecided, since the lowest states are too close to rank with confidence."]}, "run_times": {"this_property": ["Our DFT code, r²SCAN+U single point with Bader charges (42 atoms, 96 k-points, spin-polarised): 6.8 min on 16 vCPUs (AMD EPYC)."]}}